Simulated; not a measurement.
{"formula": "CuSCN", "space_group": "Pbca", "property": "relaxed structure and ground state", "method": {"name": "optB86b-vdW", "program": "VASP 6.6.1", "in_general": "The crystal is relaxed with density functional theory in VASP, a plane-wave PAW code, using optB86b-vdW, a nonlocal van der Waals functional, with spin. DFT starts from a learned potential's guess (PET-MAD or PET-OMat) where that lies near the starting structure, and from the starting structure too where the guess goes far. A few collinear magnetic orders are tried wherever a moment survives, and the relaxation keeps the starting symmetry unless such an order lowers it. All this is at 0 K, for perfectly ordered crystals, without zero-point energy, spin–orbit coupling or a Hubbard U. VASP gives the energies, forces and stresses, and our own optimiser moves the atoms and the cell, with the stress corrected for the finite cutoff."}, "structure": {"cell": {"a": 6.575, "b": 11.014, "c": 7.125}, "sites": [["Cu", "8c", 0.1349, 0.1831, 0.1535], ["C", "8c", 0.1385, 0.578, 0.7948], ["N", "8c", 0.1157, 0.0196, 0.232], ["S", "8c", 0.1751, 0.7171, 0.8822]], "relaxed_in": "optB86b-vdW", "starting_structure": "a calculated one from the Materials Project", "before_relaxation": {"space_group": "Pbca", "cell": {"a": 6.659, "b": 11.005, "c": 7.223}, "sites": [["Cu", "8c", 0.1363, 0.1841, 0.1561], ["C", "8c", 0.1397, 0.5782, 0.7954], ["N", "8c", 0.118, 0.0194, 0.2319], ["S", "8c", 0.1738, 0.7165, 0.8825]]}}, "values": {"volume_Å3_per_atom": 16.12, "density_g_per_cm3": 3.13, "formation_energy_eV_per_atom": 0.16, "band_gap_eV": 2.35, "least_direct_gap_eV": 2.37, "magnetic_order": "none"}, "notes_on_the_results": {"notes": ["Relaxed CuSCN: space group Pbca, 32 atoms in the primitive cell, 16.12 Å³ per atom, 3.13 g/cm³", "Neighbours: Cu has 1 N at 1.89 Å and 3 S at 2.33 Å [CuNS₃ tetrahedron, angles 103 to 116°]. C has 1 N at 1.17 Å and 1 S at 1.67 Å (N–C–S 179°). N has 1 C at 1.17 Å and 1 Cu at 1.89 Å (C–N–Cu 168°). S has 1 C at 1.67 Å and 3 Cu at 2.33 Å. The shortest Cu–Cu distance is 3.56 Å.", "Formation energy: 0.160 eV per atom, from fcc Cu (space group Fm-3m), graphite (space group P6_3/mmc), N₂ molecules and orthorhombic S₈ (space group Fddd).", "Magnetism: no moments survive from a start with parallel spins.", "Band gap (optB86b-vdW): 2.35 eV, indirect, from Γ to a point near k = (0, 0.5, 0.41). The least direct gap is 2.37 eV, at Γ. Here k is in the reciprocal axes of the conventional cell."]}, "run_times": {"this_calculation": ["The learned potential PET-MAD, first guess at the structure, which DFT may not use (32 atoms): 11 s on 4 vCPUs (Intel Xeon).", "VASP, optB86b-vdW single point, 2 runs (32 atoms): 2.2 min (36 k-points) and 3.8 min (12 k-points, spin-polarised, light settings) on 32 vCPUs.", "The learned potential PET-OMat, finite-difference Hessian to precondition DFT's relaxation (32 atoms): 10 s on 4 vCPUs (Intel Xeon).", "VASP, optB86b-vdW relaxation (32 atoms, 12 k-points, 7 steps): 8.0 min on 32 vCPUs (AMD EPYC).", "VASP, optB86b-vdW single point with band energies (32 atoms, 18 k-points, bands at 67 k-points): 5.8 min on 32 vCPUs (Intel Xeon).", "Together these used 11 vCPU-hours."]}}